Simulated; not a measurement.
{"formula": "Hf2ReRh", "space_group": "Fm-3m", "property": "optical response and colour of a metal", "method": {"name": "r²SCAN", "program": "dft", "known_error": "In our tests on 21 metals, its reflectance near 633 nm missed the measured one by 4 percentage points in the median, but by 19 to 28 in copper, TiN and AuAl₂, and in an earlier test by 38 in VN."}, "notes": ["The spectrum is that of independent particles, without local fields or spin–orbit coupling. The free electrons' damping isn't calculated, but taken as 0.1 eV. The transitions between bands are smeared by 0.1 eV, and their lifetimes, which would smooth peaks and dips, are left out.", "A reflectance is a flat surface's at normal incidence, and the colour is that of its mirror reflection in daylight. They and ε are means over polarisations. The film is free-standing and has that mean ε, and the sunlight is AM1.5G. The sphere is far smaller than the wavelength, and a value for a range is a mean over photon energy. The dip is the lowest clear local minimum from 390 to 750 nm, and its place is only rough.", "The lowest plasmon is taken as the first energy at which ε₁ rises through zero with an ε₂ under 2, or under 5 if that zero is sharp. The strongest peak of energy loss can lie far higher. Over 8 eV ε₁ often grazes zero, so the plasmon can be many eV wide, and another zero could have counted. Its energy hasn't been tested against measurement."], "values": {"unscreened_plasma_energy_of_free_electrons_eV": 3.04, "lowest_plasmon_eV": 14.04, "interband_onset_eV": null, "reflectance_percent": {"450 nm": 43, "550 nm": 53, "633 nm": 58, "650 nm": 59}, "permittivity_at_633_nm": {"ε1": -1.8, "ε2": 25}, "dip_in_reflectance": {"wavelength_nm": 460, "reflectance_percent": 43}, "interband_ε2": {"0.5 eV": 77, "0.75 eV": 55, "1 eV": 36, "1.25 eV": 32, "1.5 eV": 36, "2 eV": 24, "3 eV": 15, "5 eV": 13}, "plasmonic_quality_−ε1/ε2_at_633_nm": 0.07, "colour_CIELAB": {"L*": 78, "a*": 2, "b*": 10, "C*": 10}, "sunlight_absorbed_by_an_opaque_piece_percent": 43, "daylight_through_a_10_nm_film_percent": 24, "absorption_of_a_small_sphere_in_water_um2_per_um3": {"400 to 700 nm": 13, "700 to 1350 nm": 4.0}, "mean_interband_ε2_from_800_to_2500_nm": 44}, "structure": {"cell": {"a": 6.508}, "sites": [["Hf", "8c", 0.25, 0.25, 0.25], ["Re", "4a", 0, 0, 0], ["Rh", "4b", 0.5, 0.5, 0.5]], "relaxed_in": "r²SCAN", "starting_structure": "a calculated one from the Materials Project"}, "ground_state": {"method": "r²SCAN", "program": "dft", "energy_above_hull_meV_per_atom": 25, "magnetic_order": "none"}, "notes_on_the_results": {"notes": ["The mean ε₁ first rises through zero at 0.98 eV, but with an ε₂ of 38 that is too damped to count as a plasmon. The lowest zero that is sharp, or has little loss, is the plasmon at 14.04 eV.", "Up to 8 eV, the mean ε₂ of the transitions between bands has a local peak of 23 at 3.7 eV. It is already over 1 at 0.3 eV, the lowest energy that is looked at, so no onset is given. A clear window, in which it stays under 1 just above the plasmon, is looked for only where the plasmon lies under 5 eV.", "The absorption of a small sphere of it in water has no strong, clear peak between 0.5 and 5 eV, but rises to 41 μm² per μm³ by 5 eV. The sphere's plasmon needs ε₁ near −3.5 and a small ε₂.", "The remaining notes are on the crystal's structure and ground state.", "The crystal lies 25 meV per atom above another structure of this formula, one from Alexandria in space group P4/mmm."]}, "run_times": {"this_property": ["r²SCAN single point with independent-particle optics (4 atoms, 1,024 k-points, 85 bands, k·p interpolation between the k-points): 26 s on 4 vCPUs (Intel Xeon)."]}}